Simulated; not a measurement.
{"formula": "KMgP", "space_group": "P4/nmm", "property": "Bader charges", "method": {"name": "r²SCAN, with Bader's analysis of the density", "program": "our DFT code", "known_error": "In our tests on over 100 crystals, our DFT code's and VASP's mean charges of an element differed by 0.01 e in the median, and by about 0.3 e at most, in perchlorates, where our DFT code's match a calculation with all the electrons."}, "notes": ["A Bader charge is not an oxidation state: in a salt it's usually smaller, and in an alloy it also counts how the atoms share the space.", "Our own script averages the atoms' charges, and gives any maximum of the density on a bond between two like atoms of a non-metal or metalloid to those atoms.", "The remaining notes are on the crystal's structure and ground state.", "The gap in r²SCAN is typically 20 to 30% too narrow, by our tests."], "structure": {"origin_choice": 2, "cell": {"a": 4.448, "c": 7.562}, "sites": [["K", "2c", 0.25, 0.25, 0.3602], ["Mg", "2a", 0.75, 0.25, 0], ["P", "2c", 0.25, 0.25, 0.8151]], "relaxed_in": "r²SCAN", "starting_structure": "a calculated one from the Materials Project"}, "values": {"mean_charges_e": {"K": 0.75, "Mg": 1.6, "P": -2.35}, "mean_basin_volumes_Å3": {"K": 23.0, "Mg": 6.6, "P": 45.3}}, "ground_state": {"method": "r²SCAN", "program": "our DFT code", "energy_above_hull_meV_per_atom": 0, "magnetic_order": "none"}, "run_times": {"this_property": ["Our DFT code, r²SCAN single point with Bader charges (6 atoms, 294 k-points): 6 s on 4 vCPUs (AMD EPYC)."]}}